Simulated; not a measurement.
{"formula": "Sc2GaS4", "space_group": "Fd-3m", "property": "relaxed structure and formation energy", "method": {"name": "r²SCAN", "program": "dft", "known_error": "On compounds other than oxides and halides in our tests, it missed measured formation enthalpies by 0.06 eV per atom and volumes by 1.6% on average. Its competing phases and elements may have used any of our builds. Put on one zero, their energies agreed within 0.13 meV per atom in nine of ten, but about one magnetic run in fifty ended in another state."}, "notes": ["A learned potential took the relaxation's first steps, and DFT finished it. No distortion of lower symmetry was looked for, except any that an order of spins or orbitals brings, so the crystal may be unstable against one.", "The hull is built from a list of measured and predicted phases of these elements, in the same method. Most of those were relaxed by a learned potential and then loosely by DFT, which in a few left the potential's cell as it was.", "In our tests the cohesive energies of 22 transition metals missed by 0.4 eV per atom on average, and a compound carries its elements' errors in proportion.", "The states at the Fermi level are averaged over about 0.1 eV.", "The formation energy is relative to hcp Sc (ferromagnetic in r²SCAN, unlike the real metal; the moments lower that metal by about 40 meV per Sc atom), α-Ga and orthorhombic S₈.", "Our list of phases has no other structure of this formula, so none was compared."], "values": {"formation_energy_eV_per_atom": -1.727, "energy_above_hull_meV_per_atom": 65, "cohesive_energy_eV_per_atom": 4.97, "band_gap_eV": 0.0, "states_at_fermi_level_per_eV_per_atom": 0.27, "unenhanced_sommerfeld_coefficient_mJ_per_K2_per_mol_of_atoms": 0.64, "density_g_per_cm3": 3.33, "volume_Å3_per_atom": 20.5, "magnetic_order": "none", "dimensions_of_bonding": 3, "is_polar": false, "nearest_neighbours_Å": {"Ga–S": 2.32, "Sc–S": 2.59}, "neighbours": {"Sc": "6 S at 2.59 Å [ScS₆ octahedron]", "Ga": "4 S at 2.32 Å [GaS₄ tetrahedron]", "S": "1 Ga at 2.32 Å and 3 Sc at 2.59 Å"}, "shortest_distances_of_other_pairs_Å": {"Sc–Sc": 3.7}, "lowest_mixture_of_other_formulas": [{"formula": "Sc2S3", "space_group": "Fddd", "share_of_atoms": 0.714, "formation_energy_eV_per_atom": -2.197, "structure_is_from": "the Materials Project"}, {"formula": "GaS", "space_group": "P6_3/mmc", "share_of_atoms": 0.286, "formation_energy_eV_per_atom": -0.777, "structure_is_from": "the Materials Project"}], "energy_above_that_mixture_meV_per_atom": 65}, "structure": {"origin_choice": 2, "cell": {"a": 10.471}, "sites": [["Sc", "16c", 0, 0, 0], ["Ga", "8b", 0.375, 0.375, 0.375], ["S", "32e", 0.247, 0.247, 0.247]], "relaxed_in": "r²SCAN", "before_relaxation": {"source": "a calculated one from the Alexandria database", "space_group": "Fd-3m", "origin_choice": 2, "cell": {"a": 10.547}, "sites": [["Sc", "16c", 0, 0, 0], ["Ga", "8b", 0.375, 0.375, 0.375], ["S", "32e", 0.2457, 0.2457, 0.2457]]}}, "notes_on_the_results": {"notes": ["Through its 6 S, Sc shares edges with 6 Sc, and corners with 6 Ga. Through its 4 S, Ga shares corners with 12 Sc.", "No lower state came from starting with parallel spins. The first, coarse run had moments, which died in the relaxation.", "It has no gap, as the valence and conduction bands overlap, by at least 0.61 eV."]}, "run_times": {"relaxation_and_ground_state": ["The learned potential PET-MAD, first guess at the structure, which DFT may not use (14 atoms): 11 s on 4 vCPUs (Intel Xeon).", "r²SCAN single point, 5 runs (14 atoms): from 7 s (5×5×5 k-mesh, light settings) to 11 s (5×5×5 k-mesh, spin-polarised, light settings) on 4 vCPUs (AMD EPYC), summing to 46 s.", "r²SCAN relaxation, 2 runs (14 atoms, 5×5×5 k-mesh, spin-polarised, 5 steps): 8 to 10 s each on 16 vCPUs (AMD EPYC).", "r²SCAN single point with band energies, 2 runs (14 atoms, 6×6×6 k-mesh): 6 s (bands at 47 k-points) and 8 s (bands at 108 k-points) on 16 vCPUs (AMD EPYC).", "r²SCAN single point with band energies (14 atoms, 6×6×6 k-mesh, bands at 6 k-points): 8 s on 4 vCPUs (AMD EPYC).", "Together these used 13 vCPU-minutes."]}}